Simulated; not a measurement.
{"formula": "Sr3N2", "space_group": "Ia-3", "property": "refractive index and optical absorption", "method": {"name": "r²SCAN by independent particles, moved to HSE06's gap, without excitons, local fields, phonons or spin–orbit coupling", "program": "dft", "known_error": "In our tests on 54 crystals with direct gaps over 1.2 eV, it missed the refractive index measured below the gap by 3% on average, while Abbe numbers were about a quarter too high, and absorption near the edge was often only half the measured."}, "notes": ["The onsets share the error of HSE06's gap. In our tests on 150 semiconductors to which it gave 1 to 4 eV, HSE06 missed the measured gap by 0.3 eV on average, and was up to about 1 eV too narrow in ionic ones."], "caution": "Some of these results are doubtful; see the notes after them.", "structure": {"cell": {"a": 12.257}, "sites": [["Sr", "48e", 0.095, 0.1395, 0.6331], ["N", "8a", 0, 0, 0], ["N", "24d", 0.2933, 0, 0.25]], "relaxed_in": "r²SCAN", "starting_structure": "a calculated one from the Materials Project"}, "values": {"refractive_index_at_long_wavelengths": 2.4, "electronic_permittivity": 5.74, "refractive_index_at_589_nm": 2.84, "abbe_number": null, "onset_of_direct_absorption_at_1_per_μm_eV": 2.01, "onset_above_band_gap_eV": 0.81, "onset_of_direct_absorption_at_10_per_μm_eV": 2.7, "direct_absorption_at_589_nm_per_μm": 3.2, "efficiency_of_an_ideal_solar_cell_0.5_μm_thick_by_direct_absorption_percent": 12.4}, "ground_state": {"method": "r²SCAN", "program": "dft", "energy_above_hull_meV_per_atom": 20, "magnetic_order": "none"}, "notes_on_the_results": {"notes": ["Every transition is moved up by 0.49 eV, which makes the least direct gap 1.21 eV, as in HSE06. That is also its band gap.", "The transition across r²SCAN's least direct gap, at Γ, is forbidden or nearly so: its Kane energy 2|p|²/m is under 0.01 eV. The first transition at that point whose mean Kane energy is 1 eV or more lies 0.80 eV higher.", "Direct absorption that is under 1 per μm, but can still matter in a thick piece, begins at the least direct gap of 1.21 eV.", "Up to 8 eV, the mean ε₂, smoothed by 0.1 eV, has peaks of 8.5 at 3.8 eV and 4.0 at 7.4 eV.", "Light of 589 nm lies above the direct gap, so the index there is the real part of a complex one, which we haven't tested and which can change fast with the wavelength. The index rises by 0.2519 from 656 to 486 nm, for an Abbe number of 7.3, which doesn't count, since the crystal absorbs at or near those wavelengths.", "Sunlight (AM1.5G) offers 39.7 mA/cm² above the band gap of 1.21 eV, of which a film 500 nm thick on a mirror, with no reflection at its front, absorbs 15.2. With only the radiative loss of a perfect absorber with that gap, a film's efficiency would be 12.4%.", "The remaining notes are on the crystal's structure and ground state.", "At its size, the gap in r²SCAN is typically 20 to 40% too narrow, by our tests, and can be under half the real one."]}, "run_times": {"this_property": ["HSE06 single point with band energies (40 atoms, 3×3×3 k-mesh, bands at 3 k-points): 63 s on 32 vCPUs (AMD EPYC).", "r²SCAN single point with independent-particle optics (40 atoms, 32 k-points, 290 empty bands, k·p interpolation between the k-points): 14 min on 16 vCPUs (Intel Xeon).", "r²SCAN single point with independent-particle optics (40 atoms, 32 k-points, 1 k-point for the optics, 178 empty bands): 2.0 min on 4 vCPUs (Intel Xeon 6975P-C).", "Together these used 4.5 vCPU-hours."]}}